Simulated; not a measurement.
{"formula": "Pb2Sb2O7", "space_group": "Ima2", "property": "elastic stiffness", "method": {"name": "r²SCAN, from the stresses under strains of about 1% with the atoms relaxed, at 0 K", "program": "dft", "known_error": "In our tests of r²SCAN on semiconductors and insulators without moments, the bulk modulus was typically 6% from the measured one (167 crystals), and the shear modulus 4%, mostly too high (57)."}, "notes": ["The constants are the independent ones, in Voigt's notation, with x along a and y in the plane of a and b.", "The first three moduli are a polycrystal's, as Hill's means of Reuss's and Voigt's bounds, and they give the sound speeds and the Debye temperature. The hydrostatic bulk modulus is a single crystal's, in the limit of zero pressure. The minimum conductivity is Cahill's estimate of what vibrations alone would carry in the same solid fully disordered, at high temperature, and isn't the crystal's.", "An elastically stable crystal can still have unstable vibrations.", "The values leave out spin–orbit coupling.", "The remaining notes are on the crystal's structure and ground state.", "The gap in r²SCAN is typically 20 to 30% too narrow, by our tests."], "structure": {"cell": {"a": 10.47, "b": 7.903, "c": 7.505}, "sites": [["Pb", "4a", 0, 0, 0], ["Pb", "4b", 0.25, 0.2072, 0.2797], ["Sb", "4a", 0, 0, 0.5134], ["Sb", "4b", 0.25, 0.7477, 0.2613], ["O", "4b", 0.25, 0.6587, 0.5122], ["O", "8c", 0.0891, 0.2136, 0.5063], ["O", "8c", 0.1159, 0.577, 0.2132], ["O", "8c", 0.1215, 0.572, 0.8142]], "relaxed_in": "r²SCAN", "starting_structure": "a calculated one from the Materials Project"}, "values": {"bulk_modulus_GPa": 127, "shear_modulus_GPa": 73.3, "young_modulus_GPa": 185, "poisson_ratio": 0.26, "elastically_stable": true, "elastic_constants_GPa": {"C11": 214, "C12": 78.1, "C13": 101, "C22": 200, "C23": 63.5, "C33": 256, "C44": 59.5, "C55": 91.2, "C66": 79.7}, "density_g_per_cm3": 8.24, "hydrostatic_bulk_modulus_GPa": 126, "bulk_modulus_bounds_GPa": [126, 128], "shear_modulus_bounds_GPa": [72.1, 74.6], "universal_anisotropy_index": 0.19, "bulk_over_shear_modulus": 1.74, "young_moduli_along_x_y_z_GPa": [158, 168, 204], "linear_compressibilities_along_x_y_z_per_TPa": [2.45, 3.38, 2.1], "longitudinal_sound_speed_km_per_s": 5.23, "transverse_sound_speed_km_per_s": 2.98, "mean_sound_speed_km_per_s": 3.32, "debye_temperature_K": 409, "minimum_lattice_thermal_conductivity_W_per_m_K": 1.1}, "ground_state": {"method": "r²SCAN", "program": "dft", "energy_above_hull_meV_per_atom": 4, "magnetic_order": "none"}, "run_times": {"this_property": ["r²SCAN relaxation in a fixed cell for the elastic constants, 5 runs (22 atoms, 4×4×4 k-mesh): from 50 s (5 steps) to 2.8 min (6 steps) on 4 vCPUs, summing to 7.7 min.", "r²SCAN relaxation in a fixed cell for the elastic constants, 2 runs (22 atoms, 4×4×4 k-mesh, 6 steps): 20 to 22 s each on 16 vCPUs (AMD EPYC).", "Together these used 42 vCPU-minutes."]}}